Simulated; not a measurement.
{"material": "amorphous Sb₂₇P₇Te₆₆", "family": "selector and phase-change alloys", "design": {"base": "Te", "second": "P", "second_percent": 7, "third": "Sb", "third_percent": 27, "fourth": null, "fourth_percent": 0}, "nominal_atomic_percent": {"P": 7.0, "Sb": 27.0, "Te": 66.0}, "method": "One cell of this glass, which learned potentials quenched from the melt and DFT then relaxed. One cell's values scatter about the glass's. The melts were cooled under a load, which was chosen to bring six trial glasses near their measured densities. So fast a quench leaves more disorder than a real glass has, and the composition may really crystallise or unmix. VASP then calculated the cells in r²SCAN+rVV10 at one k-point, without spin. A cell counts as relaxed if no force is over 0.15 eV/Å. A learned potential proposes how the ions follow a strain or a field, and directions in which it slides are pinned. That can leave one cell's modulus a fifth too high. The moduli are Voigt's averages, an upper bound. Neighbours are counted within 0.4 Å of the sum of their covalent radii but not across four-membered rings, and their means are over the atoms. The mean bond length averages each kind of bond's median. The formation energy is from the elements' crystals and molecules, whose runs had their own cutoff and k-meshes, with no correction. The electrons' responses are plain r²SCAN's. The spectrum is of independent electrons on a finer mesh, with the empty bands raised by HSE06's shift. Tauc's line is fitted where α is 100,000 to 400,000 per cm. The index is at 1550 nm, from that spectrum alone. The index leaves out the defects' absorption, below the Tauc gap or under 0.25 eV in r²SCAN. A nearly gapless cell's index can be a fifth from the others'.", "check_against_measurements": {"summary": "Against measurements on chalcogenide films and glasses, this method's mean error, and its root-mean-square error in a change, were: density 3% low and 4% (32 cases, and 1 with no value); Young's modulus 14% low and 20% (32 cases); index 7% high and 11% (18 cases); dielectric constant κ 4% high and 24% (8 cases, and 2 with no value); Tauc gap 22% low and 29% (27 cases). Over amorphous materials of all sorts, they were 1% high and 2% for 50 bond lengths, and 1% high and 13% for 53 coordination numbers. Between like materials the Tauc gap did no better than predicting no change. There were too few cases to judge dielectric constant κ. No formation energy or thermal conductivity was compared.", "properties": {"density": {"bar": "met", "least_change_taken_as_resolved": "10%"}, "Young's modulus": {"bar": "missed, with an error in a change of 20%, against a bar of 13% and 44% for predicting no change", "least_change_taken_as_resolved": "22%"}, "refractive index": {"bar": "missed, with an error in a change of 11%, against a bar of 3.5% and 22% for predicting no change", "least_change_taken_as_resolved": "13%"}, "mean bond length": {"bar": "missed, with an error in a change of 2.7% among films, against a bar of 2% and 22% for predicting no change", "least_change_taken_as_resolved": "4%"}, "mean coordination number": {"bar": "missed, with an error in a change of 13% (15% among films), against a bar of 10% and 69% for predicting no change", "least_change_taken_as_resolved": "17%"}}, "failed": {"Tauc gap, between like materials": "an error in a change of 29%, against a bar of 9% and 24% for predicting no change"}}, "atoms_in_the_cell": {"P": 7, "Sb": 27, "Te": 66}, "density_g_per_cm3": 5.822, "youngs_modulus_gpa": 24.252, "mean_coordination": 2.7, "mean_bond_length_angstrom": 2.867, "formation_energy_ev_per_atom": 0.046, "bulk_modulus_gpa": 19.694, "shear_modulus_gpa": 9.366, "failures": [], "structure_from_the_learned_potential": {"cubic_cell_side_angstrom": 14.855, "positions_angstrom": {"P": [[10.71, 13.975, 10.689], [9.616, 14.802, 12.479], [9.372, 14.378, 9.01], [12.392, 11.378, 11.794], [10.214, 11.868, 11.45], [12.161, 12.63, 13.673], [9.932, 12.823, 13.466]], "Sb": [[7.95, 6.667, 1.65], [3.35, 13.741, 13.429], [5.827, 7.135, 11.208], [3.32, 9.878, 2.185], [1.674, 11.612, 5.609], [5.647, 3.049, 2.763], [7.208, 10.345, 4.415], [1.23, 1.57, 0.54], [7.267, 14.5, 0.722], [9.864, 2.075, 8.399], [5.91, 3.497, 9.347], [6.632, 11.368, 12.867], [13.395, 14.664, 3.57], [9.618, 5.631, 10.259], [1.974, 2.287, 7.852], [8.119, 14.221, 4.946], [7.287, 13.94, 11.527], [13.186, 4.773, 8.694], [13.768, 4.902, 0.824], [1.575, 6.046, 7.691], [14.773, 12.592, 1.236], [5.079, 10.012, 7.933], [2.286, 5.977, 13.809], [9.284, 11.175, 8.388], [13.986, 8.965, 13.759], [13.898, 8.589, 6.026], [2.587, 9.498, 11.734]], "Te": [[8.37, 2.798, 10.731], [12.328, 2.094, 9.932], [1.867, 8.534, 5.91], [6.939, 6.041, 8.63], [12.523, 6.211, 3.61], [9.499, 1.755, 4.197], [5.192, 5.904, 1.37], [1.397, 14.455, 4.736], [12.346, 12.071, 4.24], [6.774, 1.084, 7.107], [1.632, 0.517, 11.726], [11.971, 6.749, 14.173], [7.133, 9.344, 1.669], [0.574, 10.361, 2.993], [4.189, 4.823, 6.66], [12.629, 1.354, 5.951], [13.646, 11.405, 6.692], [0.527, 11.054, 9.393], [2.415, 12.766, 8.264], [0.108, 2.765, 2.832], [13.41, 14.732, 13.955], [12.159, 10.859, 0.594], [13.991, 7.739, 8.709], [11.271, 8.012, 1.861], [4.317, 11.544, 4.249], [3.556, 0.887, 9.765], [10.285, 8.781, 7.16], [4.372, 12.128, 11.299], [6.659, 4.068, 13.741], [4.204, 0.294, 6.179], [1.127, 4.063, 9.892], [0.28, 3.793, 13.465], [11.721, 2.913, 0.545], [1.798, 5.266, 3.061], [3.064, 3.265, 4.621], [5.625, 0.764, 13.156], [8.114, 2.904, 1.135], [5.766, 0.118, 3.158], [10.879, 0.128, 1.986], [4.412, 8.461, 13.597], [5.535, 12.256, 0.484], [10.619, 13.445, 7.004], [9.139, 12.753, 2.494], [11.164, 8.287, 10.402], [3.776, 2.746, 0.369], [10.045, 9.564, 4.495], [2.36, 14.003, 2.019], [7.035, 9.702, 10.013], [8.179, 6.475, 13.121], [10.535, 5.11, 7.563], [7.395, 3.557, 5.461], [3.918, 7.324, 3.503], [11.882, 4.327, 11.636], [14.749, 0.139, 7.469], [14.501, 4.511, 6.126], [0.659, 7.188, 11.815], [4.458, 4.511, 11.649], [13.304, 13.038, 10.179], [6.968, 12.131, 7.099], [9.46, 9.097, 12.446], [8.41, 6.142, 4.406], [10.49, 4.465, 2.647], [0.995, 11.48, 13.656], [6.308, 8.225, 6.071], [0.84, 7.663, 0.842], [3.524, 7.885, 9.453]]}}, "structure_relaxed_by_dft": {"cubic_cell_side_angstrom": 15.039, "positions_angstrom": {"P": [[10.939, 14.201, 10.937], [9.799, 14.936, 12.745], [9.54, 14.536, 9.297], [12.654, 11.548, 12.003], [10.5, 12.06, 11.598], [12.365, 12.748, 13.901], [10.138, 12.942, 13.653]], "Sb": [[7.74, 6.801, 1.636], [3.451, 13.941, 13.639], [6.003, 7.327, 11.286], [3.309, 9.956, 2.245], [1.732, 11.81, 5.642], [5.808, 3.067, 2.579], [7.126, 10.457, 4.593], [1.168, 1.683, 0.398], [7.437, 14.474, 0.86], [9.838, 2.016, 8.701], [5.95, 3.544, 9.466], [6.761, 11.606, 13.063], [13.338, 14.735, 3.697], [9.75, 5.744, 10.203], [2.121, 2.268, 7.986], [8.31, 14.637, 5.205], [7.43, 14.216, 11.831], [13.322, 4.846, 8.746], [13.861, 4.982, 0.861], [1.627, 6.062, 7.843], [0.012, 12.74, 1.278], [5.193, 10.351, 8.256], [2.319, 6.111, 14.037], [9.677, 11.237, 8.376], [14.319, 9.123, 13.961], [14.14, 8.674, 6.043], [2.714, 9.628, 11.786]], "Te": [[8.386, 2.943, 10.994], [12.329, 2.171, 10.156], [1.953, 8.741, 6.182], [7.012, 6.052, 8.608], [12.419, 6.075, 3.454], [9.727, 2.016, 4.486], [4.969, 6.077, 1.58], [1.306, 14.658, 4.826], [12.172, 12.229, 4.463], [6.832, 1.122, 7.278], [1.685, 0.528, 11.983], [12.207, 6.86, 14.196], [7.171, 9.539, 1.694], [0.625, 10.46, 3.113], [4.184, 4.689, 6.618], [12.862, 1.41, 6.019], [13.817, 11.474, 6.745], [0.513, 11.205, 9.476], [2.443, 12.992, 8.436], [15.031, 2.844, 2.769], [13.786, 14.792, 14.211], [12.341, 10.887, 0.572], [14.206, 7.804, 8.763], [11.363, 7.916, 1.651], [4.305, 11.772, 4.205], [3.625, 0.937, 10.008], [10.446, 8.913, 6.97], [4.496, 12.358, 11.485], [6.457, 4.251, 13.762], [4.291, 0.261, 6.346], [1.177, 4.077, 9.979], [0.302, 3.949, 13.628], [11.914, 2.838, 0.481], [1.821, 5.021, 3.213], [3.325, 2.98, 4.595], [5.695, 0.814, 13.501], [8.184, 2.751, 0.756], [5.995, 0.198, 3.227], [10.965, 15.017, 1.997], [4.564, 8.532, 13.62], [5.542, 12.384, 0.518], [10.786, 13.72, 7.199], [9.263, 12.841, 2.64], [11.354, 8.391, 10.412], [3.754, 2.828, 0.24], [9.878, 9.504, 4.337], [2.291, 14.293, 2.029], [7.314, 9.886, 10.271], [8.342, 6.578, 13.152], [10.714, 5.063, 7.567], [7.519, 3.726, 5.204], [3.721, 7.51, 3.741], [11.788, 4.303, 11.879], [15.005, 0.152, 7.503], [14.753, 4.674, 6.242], [0.817, 7.346, 11.936], [4.472, 4.682, 11.732], [13.584, 13.186, 10.366], [7.302, 12.221, 7.189], [9.529, 9.149, 12.365], [8.334, 6.329, 4.407], [10.23, 4.375, 2.06], [1.247, 11.451, 14.069], [6.155, 8.448, 6.434], [0.811, 7.695, 0.928], [3.751, 8.081, 9.538]]}}, "run_times": ["melt and quench on a learned NEP in LAMMPS, and an anneal on PET-MAD-S 1.6, 6 runs (100 atoms): 1,023 to 1,690 s each on 4 vCPUs (AMD EPYC).", "r²SCAN+rVV10 relaxation in VASP, 6 runs (100 atoms): 760 to 2,750 s each on 16 vCPUs (AMD EPYC, Intel Xeon).", "r²SCAN response to a field in VASP, with no result, 2 runs: 111 to 16,643 s each on 16 vCPUs (AMD EPYC).", "r²SCAN+rVV10 elastic constants in VASP, 6 runs (100 atoms): 878 to 1,295 s each on 16 vCPUs (AMD EPYC, Intel Xeon).", "HSE06 levels in VASP, 4 runs (100 atoms): 221 to 290 s each on 16 vCPUs (AMD EPYC).", "r²SCAN optical spectrum in VASP, 4 runs (100 atoms): 658 to 784 s each on 16 vCPUs (AMD EPYC, Intel Xeon).", "r²SCAN response to a field in VASP, 2 runs (100 atoms): 2,379 to 8,202 s each on 16 vCPUs (AMD EPYC, Intel Xeon).", "r²SCAN+rVV10 force constants in VASP, 2 runs (100 atoms): 612 to 709 s each on 16 vCPUs (Intel Xeon)."]}